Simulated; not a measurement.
{"formula": "SrAg5Ge2", "space_group": "Immm", "property": "optical response and colour of a metal", "method": {"name": "r²SCAN", "program": "dft", "known_error": "In our tests on 21 metals, its reflectance near 633 nm missed the measured one by 4 percentage points in the median, but by 19 to 28 in copper, TiN and AuAl₂, and in an earlier test by 38 in VN."}, "notes": ["The spectrum is that of independent particles, without local fields or spin–orbit coupling. The free electrons' damping isn't calculated, but taken as 0.1 eV. The transitions between bands are smeared by 0.1 eV, and their lifetimes, which would smooth peaks and dips, are left out.", "A reflectance is a flat surface's at normal incidence, and the colour is that of its mirror reflection in daylight. They and ε are means over polarisations. The film is free-standing and has that mean ε, and the sunlight is AM1.5G. The sphere is far smaller than the wavelength, and a value for a range is a mean over photon energy.", "r²SCAN puts the filled d bands of Ag too high, so any transitions from them begin too low, in a true metal by some tenths of an eV.", "The lowest plasmon is taken as the first energy at which ε₁ rises through zero with an ε₂ under 2, or under 5 if that zero is sharp. The strongest peak of energy loss can lie far higher. Over 8 eV ε₁ often grazes zero, so the plasmon can be many eV wide, and another zero could have counted. Its energy hasn't been tested against measurement."], "structure": {"cell": {"a": 4.381, "b": 7.613, "c": 9.877}, "sites": [["Sr", "2a", 0, 0, 0], ["Ag", "2d", 0.5, 0, 0.5], ["Ag", "8l", 0, 0.1827, 0.3499], ["Ge", "4j", 0.5, 0, 0.241]], "relaxed_in": "r²SCAN", "starting_structure": "a calculated one from the Alexandria database"}, "values": {"unscreened_plasma_energy_of_free_electrons_eV": 4.74, "least_unscreened_plasma_energy_over_polarisations_eV": 4.4, "polarisation_of_plasmon_and_onset": "along b", "lowest_plasmon_eV": 10.07, "interband_onset_eV": null, "reflectance_percent": {"450 nm": 42, "550 nm": 52, "633 nm": 58, "650 nm": 58}, "permittivity_at_633_nm": {"ε1": -4.6, "ε2": 13}, "interband_ε2": {"0.5 eV": 38, "0.75 eV": 26, "1 eV": 25, "1.25 eV": 24, "1.5 eV": 16, "2 eV": 12, "3 eV": 8.5, "5 eV": 5.8}, "plasmonic_quality_−ε1/ε2_at_633_nm": 0.35, "colour_CIELAB": {"L*": 78, "a*": 2, "b*": 10, "C*": 11}, "sunlight_absorbed_by_an_opaque_piece_percent": 41, "daylight_through_a_10_nm_film_percent": 37, "width_of_hyperbolic_range_eV": 0.0, "absorption_of_a_small_sphere_in_water_um2_per_um3": {"400 to 700 nm": 24, "700 to 1350 nm": 6.4}, "mean_interband_ε2_from_800_to_2500_nm": 25}, "ground_state": {"method": "r²SCAN", "program": "dft", "energy_above_hull_meV_per_atom": 94, "magnetic_order": "none"}, "notes_on_the_results": {"notes": ["The free electrons' plasma energy is 4.74 eV (4.7 along a, 5.1 along b and 4.4 along c). The plasmon is given for light polarised along b, where the crystal conducts best. That polarisation's ε₁ first rises through zero at 7.81 eV, but with an ε₂ of 2.5 that is too damped to count as a plasmon. With such a loss a zero counts only if its width is under a fifth of its energy, and this one's width is 5.07 eV. The lowest zero that is sharp, or has little loss, is the plasmon at 10.07 eV.", "For light polarised along b, the ε₂ of the transitions between bands is already over 1 at 0.3 eV, the lowest energy that is looked at, so no onset is given. A clear window, in which it stays under 1 just above the plasmon, is looked for only where the plasmon lies under 5 eV.", "At 633 nm, by axis, ε is −5.7 + 9.5i along a, −11 + 12i along b and 2.5 + 18i along c. Depending on the polarisation, it reflects 57% along a, 67% along b and 49% along c, a contrast of 18 points.", "The absorption of a small sphere of it in water has no strong, clear peak between 0.5 and 5 eV, but rises to 80 μm² per μm³ by 5 eV. The sphere's plasmon needs ε₁ near −3.5 and a small ε₂.", "From 2.52 eV to 3.81 eV, ε₁ is negative for one polarisation and positive for another, and that is the widest of several such stretches. But to count as hyperbolic it has to be larger in size than ε₂ in both, and no such range is 0.05 eV wide. Within that stretch it comes nearest at 2.88 eV, where ε is 4.1 + 6.5i along a, −2.2 + 9.6i along b and −5.0 + 9.8i along c."]}, "run_times": {"this_property": ["r²SCAN single point with independent-particle optics (8 atoms, 360 k-points, 121 bands, k·p interpolation between the k-points): 2.1 min on 4 vCPUs (Intel Xeon)."]}}